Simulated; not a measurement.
{"material": "amorphous SiO₂/largely crystalline HfO₂ with an oxide layer of 50% Al and 50% Ce, at 10.9×10¹⁴ cations/cm²", "family": "thinner and thicker dipole layers between amorphous silica and largely crystalline hafnia", "design": {"dopant": "Al", "codopant": "Ce", "share": 50, "cations": 12}, "added_cations_1e14_per_cm2": {"Al": 5.44, "Ce": 5.44}, "method": "Learned potentials made this structure. NEP89 quenched the two films, and PET-MAD relaxed them, and then, with every mass set to 25 u, melted the middle of the stack at 5000 K, held it at 3200 K for 4.5 ps, cooled it to 1400 K in 9 ps and then to 100 K, and relaxed it. r²SCAN at 500 eV (PAW, Γ point, dipole correction) then relaxed it for up to 12 steps, towards 0.12 eV/Å. Atoms tagged 0 stayed where the potentials put them, and those tagged 2 moved as one body. The undoped stacks' and crystalline oxides' values were calculated beforehand in the DFT code, with the same PAW files. A threshold shift is the vacuum step of a blank, which is the same stack with a layer of HfO₂, less this stack's. The blank's layer has as many cations as this one. What HSE06 adds to the blank is taken from a blank with eight. No cell was tested for whether bonds still join the silica to the hafnia.", "check_against_measurements": "At this dose the method failed its check. With La, Al and Y, mean shifts from the blank were 0.37 V off, where predicting no shift gives 0.29, though the three came out in the measured order. From the stack with no layer, which wasn't the check's zero, they were 0.20 V off. The measured values were interpolated or scaled from other doses, and the other elements and quantities are unchecked at this one. Measured with Al alone, in other stacks: +40 mV for each 10¹⁴/cm² (Suarez-Segovia et al., IEEE Electron Device Letters), and +0.12 V for 0.56 nm of its oxide (Zheng et al., IEEE Transactions on Electron Devices, 2022). No measured shift was compared for Ce.", "limits": "There is no silicon channel, gate metal or fixed charge, and the layer was put at the interface by hand. The potentials have no explicit long-range electrostatics. PET-MAD's energies favour large dipoles more than r²SCAN's do, so it probably exaggerates differences between layers. The slab's free faces can set its gap. The melt's height is fixed by an assumed volume for each oxide, which the added thickness mostly repeats.", "note": "This is one small glass. Its step scatters from glass to glass by 0.6 to 1.2 V, depending on the layer, so only the mean of many is a prediction. A state's shares are as the DFT code divides it among the atoms, and another division would give other shares.", "zero_of_the_shifts": "The blank only adds HfO₂ to HfO₂, which should shift nothing, yet its vacuum step lies 0.41 ± 0.05 V from that of the stack with no layer, for an unknown cause. So the zero of these shifts is unsure by about that much, and those from the blank were mostly more negative than the measured ones.", "threshold_shift_of_all_cells_V": {"mean": -0.475, "standard_error": 0.065, "cells": 122, "mean_from_the_stack_with_no_layer": -0.058}, "r2SCAN": {"vacuum_step_hafnia_less_silica_eV": -1.355, "slab_gap_eV": 1.383, "highest_filled_state_shares": {"O": 0.95, "Si": 0.0, "Hf": 0.04, "Al": 0.0, "Ce": 0.0}, "lowest_empty_state_shares": {"O": 0.04, "Si": 0.0, "Hf": 0.0, "Al": 0.0, "Ce": 0.96}, "threshold_shift_V": -0.253, "largest_force_left_eV_per_angstrom": 0.087, "dopants": {"Al": {"effective_coordination_number": 4.1, "oxygen_bond_angstrom": 1.777, "share_of_its_oxygens_on_Si": 0.39, "share_of_its_oxygens_on_Hf": 0.39}, "Ce": {"effective_coordination_number": 5.19, "oxygen_bond_angstrom": 2.256, "share_of_its_oxygens_on_Si": 0.48, "share_of_its_oxygens_on_Hf": 0.32}}, "Si_O_Si_bridges": 39, "oxygens_on_one_Si": 18, "O_O_bonds": 0}, "structure_from_the_learned_potentials": {"cell_angstrom": [10.5, 10.5, 31.0], "elements": "O Si O O O O Si O O O Si O O O Si O O Si O Si O Si O O O Si O Si Si O Si Si O O O O Si O O O O O Si O O O O O Si Si Si Si O O O O O O O O Si O O Si Si Si O O Si O Si O Hf O O O Hf Hf Hf O O O Hf Hf O O O Hf Hf O O Hf O O O O Hf O O Hf Hf Hf O O O O O O Hf O Hf O O O O O Hf O Hf Hf O Hf O Hf O O O O O O Hf O Hf O O O O O Hf Hf O O O O O Al O Al Al O Ce O Ce O Ce Ce Ce O O O O O Al Al O O Al O O O O O Ce O O O O", "tags": "101011110110010110111010100010111101110000100001001010100100000101101100222222211122122112121111122112221122211121212121212121212211221212111211111111111111111111111111111111111", "positions_angstrom": [[4.671, 6.027, 15.317], [9.276, 6.598, 9.207], [2.021, 9.88, 11.246], [2.996, 5.014, 5.49], [8.03, 3.426, 10.702], [1.765, 4.198, 13.94], [4.838, 5.065, 16.599], [1.337, 2.758, 11.662], [1.563, 6.036, 7.22], [8.451, 6.144, 10.547], [8.95, 6.153, 15.856], [9.256, 2.443, 7.774], [2.486, 1.594, 9.214], [10.28, 2.382, 18.04], [8.118, 1.306, 7.663], [8.922, 1.045, 11.424], [2.517, 4.771, 10.419], [5.619, 5.34, 8.761], [3.789, 1.258, 11.455], [2.955, 0.404, 10.323], [7.997, 7.16, 14.968], [3.418, 9.474, 7.744], [3.802, 5.633, 12.61], [8.483, 7.932, 8.688], [4.732, 2.596, 13.791], [4.455, 5.193, 6.192], [5.246, 6.572, 5.83], [1.819, 4.564, 6.557], [5.938, 2.643, 14.916], [4.248, 5.209, 7.85], [3.853, 1.42, 13.071], [1.151, 3.933, 10.552], [2.724, 8.227, 13.347], [4.404, 0.033, 13.728], [0.328, 7.123, 9.153], [6.592, 0.968, 11.507], [1.224, 2.795, 13.305], [10.423, 4.781, 11.143], [0.644, 3.569, 9.061], [4.739, 2.2, 7.907], [10.146, 8.079, 6.779], [4.772, 8.794, 7.168], [7.813, 0.044, 12.185], [6.522, 4.073, 8.241], [7.016, 1.912, 6.629], [3.622, 9.763, 9.346], [6.17, 6.789, 8.288], [7.306, 2.803, 14.152], [5.922, 2.996, 7.15], [5.887, 7.631, 6.915], [7.71, 1.821, 10.595], [8.675, 8.676, 7.263], [2.308, 1.559, 13.682], [8.685, 10.321, 7.311], [8.29, 6.189, 17.338], [0.257, 4.085, 6.454], [2.465, 3.141, 7.078], [8.584, 4.862, 12.912], [2.119, 8.528, 7.597], [7.323, 1.287, 9.078], [10.026, 3.853, 7.907], [3.101, 0.407, 7.011], [5.366, 3.873, 5.89], [3.592, 5.823, 11.027], [0.922, 7.451, 7.66], [8.815, 4.759, 11.346], [2.916, 7.327, 10.863], [9.201, 5.213, 8.308], [2.04, 8.33, 11.83], [5.032, 5.507, 10.27], [3.167, 1.871, 7.758], [7.318, 8.254, 6.425], [9.778, 2.376, 23.981], [8.424, 9.38, 25.441], [3.173, 5.876, 25.451], [8.423, 5.876, 25.443], [9.791, 5.875, 23.974], [7.122, 4.123, 25.08], [9.791, 9.377, 23.972], [1.767, 5.8, 21.469], [9.329, 0.577, 19.871], [7.009, 9.281, 21.548], [1.876, 7.626, 25.081], [7.128, 7.626, 25.072], [4.29, 5.83, 21.838], [8.365, 0.64, 23.491], [5.974, 2.378, 25.509], [0.193, 2.338, 20.095], [8.151, 7.622, 21.358], [3.115, 4.118, 23.5], [3.681, 2.197, 18.576], [1.869, 0.628, 25.088], [4.247, 9.387, 21.886], [9.505, 7.607, 19.896], [6.831, 4.268, 19.67], [4.261, 2.37, 21.686], [5.504, 9.303, 20.062], [0.721, 2.376, 25.51], [5.644, 4.124, 23.696], [5.627, 2.571, 19.978], [2.857, 0.551, 21.39], [4.539, 5.876, 23.978], [0.395, 4.124, 23.698], [5.983, 5.881, 25.501], [1.408, 0.663, 19.579], [9.513, 2.401, 21.798], [3.128, 7.628, 23.497], [5.643, 0.63, 23.696], [4.527, 2.378, 23.988], [1.719, 2.331, 21.541], [0.209, 9.316, 20.1], [6.965, 5.941, 21.545], [5.984, 9.375, 25.502], [8.377, 9.047, 11.914], [5.654, 7.628, 23.684], [6.197, 0.682, 20.355], [7.122, 0.629, 25.08], [7.027, 2.558, 21.536], [4.538, 9.378, 23.98], [2.874, 7.638, 21.386], [3.165, 2.379, 25.469], [2.88, 4.091, 21.419], [8.366, 4.117, 23.492], [8.161, 4.238, 21.381], [0.732, 5.88, 25.505], [6.769, 7.632, 19.578], [3.172, 9.379, 25.452], [1.665, 9.463, 21.62], [0.395, 0.63, 23.697], [3.114, 0.64, 23.502], [5.547, 5.982, 20.037], [3.728, 10.332, 19.646], [1.87, 4.123, 25.087], [8.415, 2.378, 25.46], [1.632, 3.959, 19.593], [0.406, 7.627, 23.688], [6.704, 2.103, 18.302], [8.378, 7.628, 23.487], [7.976, 0.647, 21.409], [0.341, 5.97, 19.951], [9.51, 9.364, 21.828], [0.731, 9.374, 25.504], [0.52, 7.869, 12.224], [9.529, 5.862, 21.833], [0.248, 9.748, 14.887], [2.824, 0.686, 18.419], [2.287, 7.812, 16.119], [5.922, 10.224, 14.594], [0.792, 7.493, 17.073], [0.221, 9.039, 17.877], [10.042, 0.381, 16.844], [5.761, 3.776, 16.099], [6.711, 7.947, 17.029], [8.366, 1.794, 16.533], [2.778, 6.007, 14.413], [2.508, 9.65, 15.073], [8.394, 3.566, 17.739], [1.502, 7.723, 19.9], [0.651, 6.055, 18.032], [7.462, 10.351, 13.769], [9.015, 4.541, 15.587], [5.495, 5.912, 17.82], [6.889, 0.679, 17.227], [8.84, 3.589, 14.092], [10.242, 2.545, 13.871], [2.202, 0.35, 16.825], [3.011, 3.809, 18.487], [10.39, 6.895, 15.594], [8.086, 9.822, 16.801], [4.19, 4.338, 19.769], [4.249, 7.577, 19.931], [9.502, 4.164, 19.808], [9.445, 8.336, 13.616], [5.534, 8.843, 15.55], [3.33, 4.573, 16.977], [5.902, 1.153, 15.714], [5.956, 9.81, 18.093]]}, "structure_after_r2SCAN": {"cell_angstrom": [10.5, 10.5, 31.0], "elements": "O Si O O O O Si O O O Si O O O Si O O Si O Si O Si O O O Si O Si Si O Si Si O O O O Si O O O O O Si O O O O O Si Si Si Si O O O O O O O O Si O O Si Si Si O O Si O Si O Hf O O O Hf Hf Hf O O O Hf Hf O O O Hf Hf O O Hf O O O O Hf O O Hf Hf Hf O O O O O O Hf O Hf O O O O O Hf O Hf Hf O Hf O Hf O O O O O O Hf O Hf O O O O O Hf Hf O O O O O Al O Al Al O Ce O Ce O Ce Ce Ce O O O O O Al Al O O Al O O O O O Ce O O O O", "tags": "101011110110010110111010100010111101110000100001001010100100000101101100222222211122122112121111122112221122211121212121212121212211221212111211111111111111111111111111111111111", "positions_angstrom": [[4.848, 5.926, 15.072], [9.276, 6.598, 9.207], [2.047, 9.869, 11.232], [2.996, 5.014, 5.49], [8.091, 3.412, 10.667], [1.805, 4.072, 13.896], [5.029, 4.979, 16.351], [1.386, 2.694, 11.596], [1.563, 6.036, 7.22], [8.493, 6.13, 10.563], [9.097, 6.047, 15.662], [9.256, 2.443, 7.774], [2.486, 1.594, 9.214], [10.45, 2.284, 17.76], [8.118, 1.306, 7.663], [8.994, 1.019, 11.337], [2.566, 4.713, 10.342], [5.619, 5.34, 8.761], [3.858, 1.252, 11.37], [2.961, 0.405, 10.297], [8.115, 7.024, 14.774], [3.418, 9.474, 7.744], [3.746, 5.592, 12.531], [8.483, 7.932, 8.688], [4.809, 2.543, 13.696], [4.455, 5.193, 6.192], [5.246, 6.572, 5.83], [1.819, 4.564, 6.557], [6.072, 2.536, 14.75], [4.248, 5.209, 7.85], [3.942, 1.369, 12.977], [1.194, 3.905, 10.528], [2.783, 8.127, 13.217], [4.509, -0.037, 13.57], [0.328, 7.123, 9.153], [6.656, 0.938, 11.485], [1.3, 2.682, 13.236], [10.495, 4.774, 11.151], [0.644, 3.569, 9.061], [4.739, 2.2, 7.907], [10.146, 8.079, 6.779], [4.772, 8.794, 7.168], [7.898, -0.01, 12.066], [6.522, 4.073, 8.241], [7.016, 1.912, 6.629], [3.622, 9.763, 9.346], [6.17, 6.789, 8.288], [7.411, 2.654, 13.932], [5.922, 2.996, 7.15], [5.887, 7.631, 6.915], [7.756, 1.817, 10.571], [8.675, 8.676, 7.263], [2.404, 1.464, 13.594], [8.685, 10.321, 7.311], [8.464, 6.1, 17.147], [0.257, 4.085, 6.454], [2.465, 3.141, 7.078], [8.667, 4.783, 12.885], [2.119, 8.528, 7.597], [7.323, 1.287, 9.078], [10.026, 3.853, 7.907], [3.101, 0.407, 7.011], [5.366, 3.873, 5.89], [3.6, 5.796, 10.95], [0.922, 7.451, 7.66], [8.88, 4.732, 11.32], [2.938, 7.295, 10.737], [9.201, 5.213, 8.308], [2.077, 8.284, 11.72], [5.067, 5.491, 10.272], [3.167, 1.871, 7.758], [7.318, 8.254, 6.425], [9.966, 2.259, 23.689], [8.612, 9.263, 25.149], [3.361, 5.759, 25.159], [8.611, 5.758, 25.151], [9.979, 5.758, 23.682], [7.31, 4.006, 24.788], [9.979, 9.26, 23.68], [1.948, 5.689, 21.18], [9.493, 0.468, 19.556], [7.186, 9.166, 21.283], [2.064, 7.509, 24.789], [7.316, 7.51, 24.78], [4.471, 5.71, 21.543], [8.553, 0.523, 23.199], [6.162, 2.261, 25.217], [0.372, 2.229, 19.825], [8.329, 7.516, 21.078], [3.303, 4.001, 23.208], [3.85, 2.1, 18.276], [2.057, 0.511, 24.796], [4.424, 9.277, 21.592], [9.686, 7.496, 19.615], [6.997, 4.162, 19.404], [4.434, 2.255, 21.394], [5.679, 9.201, 19.816], [0.909, 2.259, 25.218], [5.832, 4.007, 23.404], [5.801, 2.458, 19.729], [3.034, 0.446, 21.118], [4.727, 5.759, 23.686], [0.583, 4.007, 23.406], [6.171, 5.764, 25.209], [1.572, 0.558, 19.292], [9.69, 2.275, 21.506], [3.316, 7.511, 23.205], [5.831, 0.513, 23.404], [4.715, 2.26, 23.696], [1.892, 2.218, 21.258], [0.387, 9.209, 19.828], [7.146, 5.834, 21.279], [6.172, 9.258, 25.21], [8.455, 9.006, 11.739], [5.842, 7.511, 23.392], [6.371, 0.574, 20.106], [7.31, 0.512, 24.788], [7.206, 2.452, 21.259], [4.726, 9.261, 23.688], [3.052, 7.534, 21.096], [3.353, 2.262, 25.177], [3.056, 3.978, 21.138], [8.554, 4.0, 23.2], [8.331, 4.134, 21.111], [0.92, 5.763, 25.213], [6.936, 7.528, 19.31], [3.36, 9.262, 25.16], [1.844, 9.354, 21.327], [0.583, 0.514, 23.405], [3.302, 0.523, 23.21], [5.718, 5.869, 19.784], [3.901, 10.23, 19.361], [2.058, 4.006, 24.795], [8.603, 2.261, 25.168], [1.801, 3.841, 19.312], [0.594, 7.51, 23.396], [6.903, 1.982, 18.071], [8.566, 7.511, 23.195], [8.161, 0.533, 21.13], [0.515, 5.862, 19.687], [9.684, 9.266, 21.531], [0.919, 9.256, 25.212], [0.563, 7.817, 12.097], [9.715, 5.748, 21.532], [0.387, 9.662, 14.68], [2.99, 0.597, 18.159], [2.434, 7.694, 15.955], [6.018, 10.112, 14.428], [0.925, 7.401, 16.871], [0.37, 8.943, 17.624], [10.195, 0.32, 16.607], [5.968, 3.682, 15.924], [6.863, 7.849, 16.833], [8.512, 1.701, 16.276], [2.839, 5.886, 14.376], [2.645, 9.545, 14.879], [8.539, 3.482, 17.528], [1.682, 7.609, 19.606], [0.813, 5.92, 17.753], [7.585, 10.218, 13.648], [9.17, 4.427, 15.434], [5.682, 5.812, 17.572], [7.08, 0.574, 16.988], [8.939, 3.441, 13.974], [10.325, 2.374, 13.793], [2.333, 0.277, 16.579], [3.177, 3.705, 18.205], [10.522, 6.815, 15.371], [8.255, 9.713, 16.532], [4.354, 4.233, 19.48], [4.424, 7.472, 19.642], [9.669, 4.041, 19.53], [9.499, 8.299, 13.478], [5.613, 8.728, 15.352], [3.509, 4.487, 16.697], [6.022, 1.047, 15.532], [6.148, 9.725, 17.849]]}, "run_times": ["melt and quench of 2 cells with the learned potential PET-MAD, 64 runs (177 atoms): 2,208 to 4,843 s each on 4 vCPUs (AMD EPYC, Intel Xeon).", "r²SCAN relaxation, 127 runs (177 atoms): 506 to 12,526 s each on 16 vCPUs (AMD EPYC, Intel Xeon).", "HSE06 single point, 4 runs (177 atoms): 598 to 713 s each on 16 vCPUs (AMD EPYC).", "r²SCAN relaxation, with no result as it passed its time limit: 21,604 s on 16 vCPUs (AMD EPYC)."]}